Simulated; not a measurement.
{"formula": "Y3AuZn3", "space_group": "Imm2", "property": "electric field gradients and quadrupole couplings", "method": {"name": "r²SCAN", "program": "dft", "known_error": "These runs use the DFT code's usual PAW data, as the ground state did."}, "notes": ["The gradients are for atoms at rest. Vzz is the tensor's principal value of largest size. A coupling is the size of eQVzz/h, for the isotope's tabulated quadrupole moment Q (Stone, IAEA, INDC(NDS)-0833, 2021). A site's number counts its element's sites in the structure's order.", "Spin–orbit coupling is left out, which can move the gradients at and beside Au. In our tests it moved some heavy elements' by next to nothing, and Bi's in Bi₂Se₃ by over half.", "The gradients are those of the magnetic state, whose order, uneven filling of the orbitals or slight distortion can give a site a gradient or an asymmetry that the structure's symmetry forbids. Where it makes a site's atoms differ, the largest is given. An NQR line leaves out the hyperfine field of that order, which would split it."], "caution": "The crystal's structure or ground state is in some doubt; see the notes after the results.", "values": {"sites": {"Y1": {"Vzz_1e21_V_per_m2": -2.64, "asymmetry": 0.72}, "Y2": {"Vzz_1e21_V_per_m2": 2.17, "asymmetry": 0.41}, "Y3": {"Vzz_1e21_V_per_m2": 2.96, "asymmetry": 0.19}, "Au": {"Vzz_1e21_V_per_m2": 37.1, "asymmetry": 0.35, "Vzz_axis": "along a", "isotope": "197Au", "quadrupole_coupling_size_MHz": 491, "highest_NQR_line_MHz": 250}, "Zn1": {"Vzz_1e21_V_per_m2": 7.5, "asymmetry": 0.05, "isotope": "67Zn", "quadrupole_coupling_size_MHz": 22.1, "highest_NQR_line_MHz": 6.63}, "Zn2": {"Vzz_1e21_V_per_m2": 7.22, "asymmetry": 0.31, "isotope": "67Zn", "quadrupole_coupling_size_MHz": 21.3, "highest_NQR_line_MHz": 6.27}, "Zn3": {"Vzz_1e21_V_per_m2": 8.34, "asymmetry": 0.31, "isotope": "67Zn", "quadrupole_coupling_size_MHz": 24.6, "highest_NQR_line_MHz": 7.25}}}, "structure": {"cell": {"a": 3.702, "b": 4.389, "c": 19.272}, "sites": [["Y", "2a", 0, 0, 0], ["Y", "2a", 0, 0, 0.3807], ["Y", "2b", 0, 0.5, 0.1869], ["Au", "2b", 0, 0.5, 0.6246], ["Zn", "2a", 0, 0, 0.5455], ["Zn", "2a", 0, 0, 0.8273], ["Zn", "2b", 0, 0.5, 0.7581]], "relaxed_in": "r²SCAN", "starting_structure": "a calculated one from the Alexandria database"}, "ground_state": {"method": "r²SCAN", "program": "dft", "energy_above_hull_meV_per_atom": 63, "magnetic_order": "ferromagnetic", "kind_of_order_is_decided_in_this_method": false}, "notes_on_the_results": {"notes": ["By Löwdin's projections in the DFT code, Au's d orbitals hold 9.62 electrons, and dxy + dx²−y² − (dxz + dyz)/2 − dz² is −0.02, with z along the axis of Vzz. These counts move charge from anions to cations, so they compare only between sites with like neighbours, and to about 0.03 electron. A positive imbalance makes Vzz more positive, but uneven p orbitals, which aren't counted, often outweigh it.", "The gradient at Au is less sure than the known error says. Those of linear gold(I) were 11 to 38% too small, and those of square-planar gold(III) up to 1.9 mm/s off, most of all where the measured one is near zero.", "At Y1, Y2, Y3, Zn1, Zn2 and Zn3, a coarser mesh of k-points may change the gradient by up to a quarter, or by 0.04 × 10²¹ V/m² where it is small.", "The remaining notes are on the crystal's structure and ground state.", "The magnetic order is undecided, since the lowest states are too close to rank with confidence. DFT often gives a metal weak moments that the real one lacks, so this one's may not be real."]}, "run_times": {"this_property": ["r²SCAN single point with electric field gradients (7 atoms, 2,700 k-points, spin-polarised): 3.7 min on 16 vCPUs (Intel Xeon).", "r²SCAN single point with electric field gradients on a coarser k-mesh as a check (7 atoms, 1,296 k-points, spin-polarised): 8.0 min on 4 vCPUs (Intel Xeon).", "r²SCAN single point, 2 runs (7 atoms, 560 k-points, spin-polarised): 58 s to 1.8 min each on 16 vCPUs (Intel Xeon).", "Together these used 2.3 vCPU-hours."]}}